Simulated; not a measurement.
{"series": "GaN with 4 X on cation sites, in a cell of 48 formula units, as a film at +3% strain", "what_changes": "the element X", "about": "These values are gathered from the members' own records, and the series may have further members that aren't given here. A pair of members is compared in the methods that have both. The methods disagree on it if two put it in opposite orders, each by more than any stated margin, and it's otherwise too close to tell if one is within that margin. Signs are counted likewise. A percentage is null where the mean size is within the margin. Agreement between methods doesn't show that they're right.", "quantities": [{"quantity": "the wurtzite phase's gap, in eV", "methods_and_checks": ["DFT, from structures that the learned potential PET-MAD proposed. Each semilocal functional has its own relaxations, and any other method is a single point on those of r²SCAN+rVV10. A film is a bulk cell, strained from its own composition's stress-free wurtzite phase. The gap counts a defect's level. The nearest checks against measurements follow. The HSE06 gap, against AlScN, AlBN, AlYN and ZnMgO films: 12% off on 13 values (mark 10%); the changes are 39% off; 7 of 8 go the right way. This missed our marks."], "members": [{"member": "Sc", "r²SCAN+rVV10": 2.12, "r²SCAN": 2.11, "PBEsol": 1.67, "LDA": 1.9, "HSE06": 2.97}, {"member": "B", "r²SCAN+rVV10": 2.22, "r²SCAN": 2.22, "PBEsol": 1.77, "LDA": 2.01, "HSE06": 3.11}, {"member": "Y", "r²SCAN+rVV10": 1.91, "r²SCAN": 1.91, "PBEsol": 1.48, "LDA": 1.7, "HSE06": 2.76}, {"member": "Gd", "r²SCAN+rVV10": 1.89, "r²SCAN": 1.88, "PBEsol": 1.46, "LDA": 1.67, "HSE06": 2.73}, {"member": "La", "r²SCAN+rVV10": 1.74, "r²SCAN": 1.74, "PBEsol": 1.31, "LDA": 1.49, "HSE06": 2.63}, {"member": "Lu", "r²SCAN+rVV10": 1.95, "r²SCAN": 1.95, "PBEsol": 1.51, "LDA": 1.74, "HSE06": 2.8}, {"member": "In", "r²SCAN+rVV10": 1.71, "r²SCAN": 1.7, "PBEsol": 1.28, "LDA": 1.5, "HSE06": 2.56}], "agreement": {"margin": 0.03, "all methods": {"on_each_member's_sign": {"agree": 7, "disagree": 0}, "on_each_pair's_order": {"agree": 18, "disagree": 0, "too_close_to_tell": 3}}, "r²SCAN against r²SCAN+rVV10": {"on_each_member's_sign": {"agree": 7, "disagree": 0}, "on_each_pair's_order": {"agree": 19, "disagree": 0, "too_close_to_tell": 2}, "mean_difference": -0.00429, "mean_absolute_difference_as_percent_of_the_mean_size": 0.2, "mean_absolute_difference_in_changes_between_members_as_percent_of_their_mean_size": 2.6}, "PBEsol against r²SCAN+rVV10": {"on_each_member's_sign": {"agree": 7, "disagree": 0}, "on_each_pair's_order": {"agree": 18, "disagree": 0, "too_close_to_tell": 3}, "mean_difference": -0.437, "mean_absolute_difference_as_percent_of_the_mean_size": 22.6, "mean_absolute_difference_in_changes_between_members_as_percent_of_their_mean_size": 4.7}, "LDA against r²SCAN+rVV10": {"on_each_member's_sign": {"agree": 7, "disagree": 0}, "on_each_pair's_order": {"agree": 19, "disagree": 0, "too_close_to_tell": 2}, "mean_difference": -0.219, "mean_absolute_difference_as_percent_of_the_mean_size": 11.3, "mean_absolute_difference_in_changes_between_members_as_percent_of_their_mean_size": 6.4}, "HSE06 against r²SCAN+rVV10": {"on_each_member's_sign": {"agree": 7, "disagree": 0}, "on_each_pair's_order": {"agree": 19, "disagree": 0, "too_close_to_tell": 2}, "mean_difference": 0.86, "mean_absolute_difference_as_percent_of_the_mean_size": 44.5, "mean_absolute_difference_in_changes_between_members_as_percent_of_their_mean_size": 9.8}}}, {"quantity": "the barrier to uniform reversal by the layered hexagonal structure, in meV per formula unit", "methods_and_checks": ["DFT, from structures that the learned potential PET-MAD proposed. Each semilocal functional has its own relaxations, and any other method is a single point on those of r²SCAN+rVV10. A film is a bulk cell, strained from its own composition's stress-free wurtzite phase. A barrier is its top over the starting state, so it leaves out the larger climb from any lower structure on the way. Barriers have no measured values. The nearest checks against measurements follow, for r²SCAN+rVV10. The steepest slope of a uniform reversal's energy against its polarisation, in stress-free cells, against alloy films' coercive fields: 4.0 times as large on 9 values (mark 50%). This missed our marks. In clamped AlScN it's 6 times. Films switch by nuclei and moving walls. That slope's relative changes, against those of coercive fields: the changes are 39% off; 12 of 14 go the right way. This met our marks."], "members": [{"member": "Sc", "r²SCAN+rVV10": 368.1, "r²SCAN": 372.7, "PBEsol": 348.8, "LDA": 362.1, "HSE06": 378.2}, {"member": "B", "r²SCAN+rVV10": 384.6, "r²SCAN": 381.6, "PBEsol": 372.7, "LDA": 392.5, "HSE06": 386.5}, {"member": "Y", "r²SCAN+rVV10": 373.6, "r²SCAN": 376.9, "PBEsol": 352.0, "LDA": 366.9, "HSE06": 381.6}, {"member": "Gd", "r²SCAN+rVV10": 380.5, "r²SCAN": 383.8, "PBEsol": 358.2, "LDA": 373.4, "HSE06": 389.9}, {"member": "La", "r²SCAN+rVV10": 392.1, "r²SCAN": 392.5, "PBEsol": 367.5, "LDA": 384.9, "HSE06": 398.1}, {"member": "Lu", "r²SCAN+rVV10": 373.6, "r²SCAN": 378.1, "PBEsol": 354.2, "LDA": 368.6, "HSE06": 386.2}, {"member": "In", "r²SCAN+rVV10": 425.3, "r²SCAN": 427.9, "PBEsol": 407.5, "LDA": 425.0, "HSE06": 434.0}], "agreement": {"margin": 2.0, "all methods": {"on_each_member's_sign": {"agree": 7, "disagree": 0}, "on_each_pair's_order": {"agree": 17, "disagree": 2, "too_close_to_tell": 2}}, "r²SCAN against r²SCAN+rVV10": {"on_each_member's_sign": {"agree": 7, "disagree": 0}, "on_each_pair's_order": {"agree": 19, "disagree": 1, "too_close_to_tell": 1}, "mean_difference": 2.24, "mean_absolute_difference_as_percent_of_the_mean_size": 0.8, "mean_absolute_difference_in_changes_between_members_as_percent_of_their_mean_size": 14.4}, "PBEsol against r²SCAN+rVV10": {"on_each_member's_sign": {"agree": 7, "disagree": 0}, "on_each_pair's_order": {"agree": 19, "disagree": 1, "too_close_to_tell": 1}, "mean_difference": -19.6, "mean_absolute_difference_as_percent_of_the_mean_size": 5.1, "mean_absolute_difference_in_changes_between_members_as_percent_of_their_mean_size": 22.5}, "LDA against r²SCAN+rVV10": {"on_each_member's_sign": {"agree": 7, "disagree": 0}, "on_each_pair's_order": {"agree": 19, "disagree": 1, "too_close_to_tell": 1}, "mean_difference": -3.49, "mean_absolute_difference_as_percent_of_the_mean_size": 1.5, "mean_absolute_difference_in_changes_between_members_as_percent_of_their_mean_size": 27.6}, "HSE06 against r²SCAN+rVV10": {"on_each_member's_sign": {"agree": 7, "disagree": 0}, "on_each_pair's_order": {"agree": 18, "disagree": 1, "too_close_to_tell": 2}, "mean_difference": 8.1, "mean_absolute_difference_as_percent_of_the_mean_size": 2.1, "mean_absolute_difference_in_changes_between_members_as_percent_of_their_mean_size": 19.0}}}, {"quantity": "the barrier on the lowest free path found, in meV per formula unit", "methods_and_checks": ["DFT, from structures that the learned potential PET-MAD proposed. Each semilocal functional has its own relaxations, and any other method is a single point on those of r²SCAN+rVV10. A film is a bulk cell, strained from its own composition's stress-free wurtzite phase. A barrier is its top over the starting state, so it leaves out the larger climb from any lower structure on the way. On a free path the rows of atoms needn't reverse in step, so its barrier depends on the cell's size. The main method is r²SCAN+rVV10. The other methods have only the saddle that is highest in the main one. Barriers have no measured values. The nearest checks against measurements follow, for r²SCAN+rVV10. The steepest slope of a uniform reversal's energy against its polarisation, in stress-free cells, against alloy films' coercive fields: 4.0 times as large on 9 values (mark 50%). This missed our marks. In clamped AlScN it's 6 times. Films switch by nuclei and moving walls. That slope's relative changes, against those of coercive fields: the changes are 39% off; 12 of 14 go the right way. This met our marks."], "members": [{"member": "Sc", "r²SCAN+rVV10": 95.1, "r²SCAN": 90.7, "PBEsol": 89.0, "LDA": 94.6, "HSE06": 89.3}, {"member": "B", "r²SCAN+rVV10": 99.6, "r²SCAN": 94.6, "PBEsol": 93.2, "LDA": 99.9, "HSE06": 92.6}, {"member": "Y", "r²SCAN+rVV10": 87.0, "r²SCAN": 82.8, "PBEsol": 81.8, "LDA": 86.9, "HSE06": 81.6}, {"member": "Gd", "r²SCAN+rVV10": 86.5, "r²SCAN": 82.2, "PBEsol": 81.2, "LDA": 86.4, "HSE06": 80.8}, {"member": "La", "r²SCAN+rVV10": 77.0, "r²SCAN": 72.4, "PBEsol": 71.7, "LDA": 76.8, "HSE06": 70.8}, {"member": "Lu", "r²SCAN+rVV10": 91.9, "r²SCAN": 87.6, "PBEsol": 86.3, "LDA": 91.8, "HSE06": 85.9}, {"member": "In", "r²SCAN+rVV10": 102.6, "r²SCAN": 98.0, "PBEsol": 96.3, "LDA": 102.6, "HSE06": 97.1}], "agreement": {"margin": 2.0, "all methods": {"on_each_member's_sign": {"agree": 7, "disagree": 0}, "on_each_pair's_order": {"agree": 20, "disagree": 0, "too_close_to_tell": 1}}, "r²SCAN against r²SCAN+rVV10": {"on_each_member's_sign": {"agree": 7, "disagree": 0}, "on_each_pair's_order": {"agree": 20, "disagree": 0, "too_close_to_tell": 1}, "mean_difference": -4.49, "mean_absolute_difference_as_percent_of_the_mean_size": 4.9, "mean_absolute_difference_in_changes_between_members_as_percent_of_their_mean_size": 3.0}, "PBEsol against r²SCAN+rVV10": {"on_each_member's_sign": {"agree": 7, "disagree": 0}, "on_each_pair's_order": {"agree": 20, "disagree": 0, "too_close_to_tell": 1}, "mean_difference": -5.74, "mean_absolute_difference_as_percent_of_the_mean_size": 6.3, "mean_absolute_difference_in_changes_between_members_as_percent_of_their_mean_size": 5.8}, "LDA against r²SCAN+rVV10": {"on_each_member's_sign": {"agree": 7, "disagree": 0}, "on_each_pair's_order": {"agree": 20, "disagree": 0, "too_close_to_tell": 1}, "mean_difference": -0.1, "mean_absolute_difference_as_percent_of_the_mean_size": 0.2, "mean_absolute_difference_in_changes_between_members_as_percent_of_their_mean_size": 2.5}, "HSE06 against r²SCAN+rVV10": {"on_each_member's_sign": {"agree": 7, "disagree": 0}, "on_each_pair's_order": {"agree": 20, "disagree": 0, "too_close_to_tell": 1}, "mean_difference": -5.94, "mean_absolute_difference_as_percent_of_the_mean_size": 6.5, "mean_absolute_difference_in_changes_between_members_as_percent_of_their_mean_size": 5.9}}}, {"quantity": "the polarisation that reverses by the layered hexagonal structure, in μC/cm²", "methods_and_checks": ["DFT, from structures that the learned potential PET-MAD proposed. Each semilocal functional has its own relaxations, and any other method is a single point on those of r²SCAN+rVV10. A film is a bulk cell, strained from its own composition's stress-free wurtzite phase. The nearest checks against measurements follow, for r²SCAN+rVV10. The polarisation, against the remanent one of AlScN, AlBN, AlYN, AlGdN, GaScN and ZnMgO films: 7% off on 15 values (mark 10%); the changes are 37% off; 6 of 6 go the right way. This met our marks."], "members": [{"member": "Sc", "r²SCAN+rVV10": 118.6, "r²SCAN": 118.5, "PBEsol": 118.5, "LDA": 120.6}, {"member": "B", "r²SCAN+rVV10": 127.8, "r²SCAN": 127.5, "PBEsol": 127.4, "LDA": 129.8}, {"member": "Y", "r²SCAN+rVV10": 115.2, "r²SCAN": 115.0, "PBEsol": 115.0, "LDA": 117.0}, {"member": "Gd", "r²SCAN+rVV10": 115.5, "r²SCAN": 115.3, "PBEsol": 115.2, "LDA": 117.3}, {"member": "La", "r²SCAN+rVV10": 115.3, "r²SCAN": 115.0, "PBEsol": 114.7, "LDA": 116.8}, {"member": "Lu", "r²SCAN+rVV10": 116.8, "r²SCAN": 116.7, "PBEsol": 116.7, "LDA": 118.9}, {"member": "In", "r²SCAN+rVV10": 120.5, "r²SCAN": 120.2, "PBEsol": 120.4, "LDA": 122.6}], "agreement": {"margin": 0.3, "all methods": {"on_each_member's_sign": {"agree": 7, "disagree": 0}, "on_each_pair's_order": {"agree": 18, "disagree": 0, "too_close_to_tell": 3}}, "r²SCAN against r²SCAN+rVV10": {"on_each_member's_sign": {"agree": 7, "disagree": 0}, "on_each_pair's_order": {"agree": 18, "disagree": 0, "too_close_to_tell": 3}, "mean_difference": -0.214, "mean_absolute_difference_as_percent_of_the_mean_size": 0.2, "mean_absolute_difference_in_changes_between_members_as_percent_of_their_mean_size": 2.1}, "PBEsol against r²SCAN+rVV10": {"on_each_member's_sign": {"agree": 7, "disagree": 0}, "on_each_pair's_order": {"agree": 18, "disagree": 0, "too_close_to_tell": 3}, "mean_difference": -0.257, "mean_absolute_difference_as_percent_of_the_mean_size": 0.2, "mean_absolute_difference_in_changes_between_members_as_percent_of_their_mean_size": 4.5}, "LDA against r²SCAN+rVV10": {"on_each_member's_sign": {"agree": 7, "disagree": 0}, "on_each_pair's_order": {"agree": 18, "disagree": 0, "too_close_to_tell": 3}, "mean_difference": 1.9, "mean_absolute_difference_as_percent_of_the_mean_size": 1.6, "mean_absolute_difference_in_changes_between_members_as_percent_of_their_mean_size": 5.1}}}]}